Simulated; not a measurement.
{"what": "Modifying a surface, as before an etch: added HF, on bare amorphous HfO₂", "coverage": "9 HF molecules in the cell, which is 7.5 per nm²", "series": "The coverage changes, through 1, 3, 6, 9, 12 and 18 in the cell.", "method": "Plane-wave PAW DFT in our DFT code, with a smooth cutoff centred on 570 eV, a Γ-centred 2×2 mesh, a dipole correction, and Gaussian smearing of 0.02 eV, extrapolated to zero. Slabs and gases were relaxed in r²SCAN+rVV10. RPBE, rev-vdW-DF2 and HSE06 are single points on the r²SCAN+rVV10 structures and lattice, and of those only rev-vdW-DF2 has dispersion. The cell keeps the untreated lattice, so a modified layer can be strained. Energies have no zero-point, thermal or spin–orbit terms, and none is a barrier. Each slab's energy had a search for lower electronic states, spin-polarised ones included (a lighter one in HSE06). Each gas is the lowest of a few shapes, in each functional's own lowest spin, which needn't be the measured ground state.", "starting_surface": "Hf₂₈H₆O₅₉, over 119.5 Å². The slab was cut from a glass that the learned potential PET-MAD-S 1.6 quenched from the melt, and that r²SCAN+rVV10 relaxed to zero stress. Its lower part is held, and carries three split water molecules. That potential placed the water, and annealed the slab, and r²SCAN+rVV10 then chose among several forms. This is one patch of 1.2 nm² of one glass, whose sites differ from each other and from other patches'.", "search": "Basin hopping with short anneals, on the learned potentials PET-MAD-XS and PET-MAD-S (1.6), which have no spin, tried 12,848 structures, with the added atoms on the surface, in its bonds and beneath it. From the lowest, 200 more were tried on another learned potential. The lowest structures at a neighbouring coverage (after a further search) and with other added elements were also tried here, first on a learned potential. The structure shown was missed by this coverage's own search, and found by a further search from a neighbouring coverage's lowest. The surface's own atoms could move, but none was added or lost. A structure didn't count if a molecule had come off (but for a hydride that hydrogen bonds hold), if two like added atoms had bonded, if one lay among the held atoms, or if it stood over 6 Å above the starting top. DFT calculated 27 of them and relaxed 21, with PET-MAD-S choosing the optimiser's steps. The lowest in this cell needn't be the real surface's form, nor one that it can reach.", "known_errors": "This surface's values haven't been checked against measurements. On elemental metals, r²SCAN+rVV10 overbound 14 measured adatoms by a mean 12% of their bonds (0.41 eV), and RPBE erred by 5%. Against nine measured enthalpies of reactions among main-group gases, the bare electronic energies were off by a mean 2% (0.16 eV) in r²SCAN+rVV10, 8% in RPBE, 5% in rev-vdW-DF2 and 2% in HSE06. Against four of tungsten's fluorides, which also lack spin–orbit coupling, r²SCAN+rVV10 overbound by a mean 7% (0.9 eV). Removal energies haven't been checked against measurements, and aren't etch rates. They can jump by several eV between coverages, with how well the hole heals. Of about 1,600 whose remaining atoms another calculation also reached, a fifth were over 10% lower with the rest in its lowest known form. RPBE's removal energies can be far below the others'. In one test each on Si, TiN and HfO₂, relaxing the slabs in RPBE at its own volume raised them by 1, 5 and 19% (up to 0.65 eV), which closed under a fifth of that difference. A second search, twice as hard and from another seed, ended over 0.05 eV a cell above or below the first in 3 of 78 plain overlayers, and in 33 of 76 rebuilt layers. Those 33 differed by a median 3% of the mean reaction energy (0.04 eV), and four by over 10%. On the same structures and one k-point, VASP differed from our DFT code by a mean 0.7% in both 173 reaction energies (0.01 eV) and 100 removal energies (0.03 eV). Lower structures can still have been missed. A rebuilt layer's shift of levels depends on the structure that its search ended in, which all the methods share. In 76 such layers a second search moved it by a mean 22% (0.24 eV) in r²SCAN+rVV10, and by up to 2 eV, with a change of sign. It moved 78 plain overlayers' shifts by a mean 4%, and seven of those by 0.05 to 0.5 eV.", "lowest_structure_in_r²SCAN+rVV10": "Back bonds broken in the cell: 10. Added atoms that lie beneath a neighbour, other than H on N, O or a halogen: 0. Atoms other than H, N, O, S and halogens that lie over 1.2 Å from the starting places that they best match: 2 Hf (up to 3.0 Å). Still whole: 0 of the 9 HF. New bonds among the surface's own atoms: 6 Hf–O. Formed, and still on the surface: 2 H₂O (2 bonded to an atom of the surface).", "reaction_energies_eV (negative is downhill)": [{"reaction": "HF(g) → HF(surface, split or whole)", "mean_from_the_starting_surface": {"r²SCAN+rVV10": -1.81, "RPBE": -1.11, "rev-vdW-DF2": -1.57, "HSE06": -1.5}, "methods_on_its_sign": "they agree", "mean_from_6_to_9_in_the_cell": {"r²SCAN+rVV10": -1.4, "RPBE": -0.59, "rev-vdW-DF2": -1.17, "HSE06": -1.01}}], "taking_off_an_atom": {"about": "The energy to take one atom of the surface into the gas, alone or with ligands from within 5 Å. PET-MAD-S ranked up to 12 unlike atoms that have enough within that reach, mostly with only their own and the nearest others, and DFT relaxed what the easiest of those left behind. That had no further search, so each value is an upper bound on its reaction's energy in this cell. A lone atom was taken from a modified site. Bonds and moves are net changes, since a like atom can drop into the hole. Only these products were tried.", "from_this_surface": [{"leaves_as": "HfF₄(g)", "its_unpaired_electrons_in_r²SCAN+rVV10": 0, "energy_eV": {"r²SCAN+rVV10": 4.82, "RPBE": 1.81, "rev-vdW-DF2": 3.89, "HSE06": 3.5}, "methods_on_the_sign": "they agree", "bonds_cut": {"Hf–O": 2, "Hf–F": 4}, "its_ligands": "It had 4 of its 4 ligands already.", "atoms_tried": 7, "largest_move_of_the_rest_Å": 0.67, "with_the_rest_in_its_lowest_known_form": {"about": "Another calculation reached a lower structure of the remaining atoms, by taking HfF₄ off the surface with added HF (9 in the cell), in another structure of that surface. Getting there from this one may take several hops, which weren't calculated.", "energy_eV": {"r²SCAN+rVV10": 4.53, "RPBE": 1.48, "rev-vdW-DF2": 3.61, "HSE06": 3.25}}}, {"leaves_as": "H₂O(g)", "its_unpaired_electrons_in_r²SCAN+rVV10": 0, "energy_eV": {"r²SCAN+rVV10": 0.9, "RPBE": 0.11, "rev-vdW-DF2": 0.7, "HSE06": 0.59}, "methods_on_the_sign": "they agree", "bonds_cut": {"Hf–O": 1}, "net_bonds_gained_by_the_rest": {"Hf–F": 1}, "its_ligands": "It had 2 of its 2 ligands already.", "atoms_tried": 12, "largest_move_of_the_rest_Å": 0.99}]}, "the_modified_layer": {"about": "All in r²SCAN+rVV10, as means over each group. For the surface's own atoms, two numbers are the values before and after the modification. Bonds are judged by distance. A back bond joins two of the starting surface's atoms, other than H and terminal groups, and counts as broken once it's 25% longer or another atom has gone into it. ICOHP (more negative for a stronger covalent bond, and not a bond energy) and the bond order ICOBI come from our DFT code's own, still provisional projection, and compare only between bonds of the same elements. Bader's charges are left out where their basins are in doubt. Löwdin's depend on the projection, and show only trends.", "added_atoms": [{"atoms": "5 F, bonded to 1 Hf", "height_over_those_Å": 1.44, "Bader_charge_e": -0.74, "Löwdin_charge_e": -0.46, "F–Hf": {"length_Å": 1.952, "range_Å": [1.9, 2.03], "ICOHP_eV": -6.37, "ICOBI": 0.72}}, {"atoms": "4 F, bonded to 2 Hf", "height_over_those_Å": 0.89, "Bader_charge_e": -0.77, "Löwdin_charge_e": -0.46, "F–Hf": {"length_Å": 2.156, "range_Å": [2.04, 2.32], "ICOHP_eV": -3.71, "ICOBI": 0.38}}, {"atoms": "9 H, bonded to 1 O", "height_over_those_Å": 0.33, "Bader_charge_e": 0.63, "Löwdin_charge_e": 0.42, "H–O": {"length_Å": 0.974, "ICOHP_eV": -9.17, "ICOBI": 0.74}}], "lowest_and_highest_added_atom_over_the_starting_top_Å": [-1.73, 1.3], "mean_distance_to_the_nearest_like_added_atom_Å": {"F": 2.64, "H": 2.43}, "the_surface's_atoms": [{"atoms": "5 Hf, bonded to 1 F of the added atoms", "rise_Å": -0.05, "Bader_charge_e": [2.67, 2.74], "change_of_Löwdin_charge_e": 0.04, "back_bonds_an_atom": {"before": 5.6, "kept": 5.2, "broken": 0.4, "new": {"O": 0.6}}, "kept_back_bonds": {"to": "O", "length_Å": [2.11, 2.131], "ICOHP_eV": [-4.97, -4.62], "ICOBI": [0.626, 0.56]}}, {"atoms": "1 Hf, bonded to 3 F of the added atoms", "rise_Å": -0.13, "Bader_charge_e": [2.65, 2.81], "change_of_Löwdin_charge_e": 0.16, "back_bonds_an_atom": {"before": 5.0, "kept": 2.0, "broken": 3.0, "new": {"O": 1.0}}, "kept_back_bonds": {"to": "O", "length_Å": [1.951, 2.071], "ICOHP_eV": [-7.08, -5.25], "ICOBI": [0.934, 0.633]}}, {"atoms": "1 Hf, bonded to 5 F of the added atoms", "rise_Å": 0.94, "Bader_charge_e": [2.67, 2.84], "change_of_Löwdin_charge_e": 0.27, "back_bonds_an_atom": {"before": 6.0, "kept": 1.0, "broken": 5.0, "new": {"O": 1.0}}, "kept_back_bonds": {"to": "O", "length_Å": [2.18, 2.29], "ICOHP_eV": [-3.92, -2.82], "ICOBI": [0.485, 0.327]}}, {"atoms": "5 O, bonded to 1 H of the added atoms", "rise_Å": -0.27, "Bader_charge_e": [-1.31, -1.3], "change_of_Löwdin_charge_e": 0.0, "back_bonds_an_atom": {"before": 2.4, "kept": 1.8, "broken": 0.6, "new": {"Hf": 0.4}}, "kept_back_bonds": {"to": "Hf", "length_Å": [2.066, 2.2], "ICOHP_eV": [-5.8, -3.95], "ICOBI": [0.757, 0.469]}}, {"atoms": "1 O, bonded to 2 H of the added atoms", "rise_Å": 1.29, "Bader_charge_e": [-1.26, -1.24], "change_of_Löwdin_charge_e": 0.03, "back_bonds_an_atom": {"before": 2.0, "kept": 1.0, "broken": 1.0}, "kept_back_bonds": {"to": "Hf", "length_Å": [2.004, 2.274], "ICOHP_eV": [-6.46, -3.29], "ICOBI": [0.868, 0.375]}}, {"atoms": "1 lifted O, bonded to 2 H of the added atoms", "rise_Å": 1.51, "Bader_charge_e": [-1.37, -1.24], "change_of_Löwdin_charge_e": 0.1, "back_bonds_an_atom": {"before": 3.0, "kept": 1.0, "broken": 2.0}, "kept_back_bonds": {"to": "Hf", "length_Å": [2.514, 2.323], "ICOHP_eV": [-1.8, -2.87], "ICOBI": [0.248, 0.328]}}], "broken_back_bonds_in_the_cell": 10}, "levels_eV": {"about": "The edges are the highest filled and lowest empty levels on the mesh, from the vacuum over the top face. The whole slab's are often states of its untreated back, so the upper half's take only levels with a third or more of their weight above about the starting slab's middle, and can jump by 1 eV or more as a level crosses that share. They are a thin slab's, which may be surface states, and aren't the bulk's ionisation energy or electron affinity.", "edges": {"r²SCAN+rVV10": {"before": {"whole_slab": [-7.07, -2.8], "upper_half": [-7.07, -2.8]}, "after": {"whole_slab": [-7.03, -2.58], "upper_half": [-7.03, -2.58]}}, "HSE06": {"before": {"whole_slab": [-7.76, -2.43], "upper_half": [-7.76, -2.43]}, "after": {"whole_slab": [-7.79, -2.21], "upper_half": [-7.79, -2.21]}}}, "rise_of_the_vacuum_level_over_the_held_atoms'_potential": {"r²SCAN+rVV10": -0.04, "RPBE": -0.02, "rev-vdW-DF2": -0.08, "HSE06": 0.02}}, "other_structures": {"others_that_r²SCAN+rVV10_relaxed_to_within_0.01_to_0.2_eV_a_cell": 4, "some_with_other_sites_or_bonds (which needn't be the next lowest)": [{"r²SCAN+rVV10_energy_above_this_one_eV_a_cell": 0.03, "added_atoms": "9 H bonded to 1 O; 5 F bonded to 2 Hf; 4 F bonded to 1 Hf. Broken bonds of the surface's own: 10. New ones: 5."}, {"r²SCAN+rVV10_energy_above_this_one_eV_a_cell": 0.88, "added_atoms": "9 H bonded to 1 O; 7 F bonded to 1 Hf; 1 F bonded to 2 Hf; 1 F bonded to 2 Hf, with at least one of those over 0.6 Å above it. Broken bonds of the surface's own: 5. New ones: 1."}, {"r²SCAN+rVV10_energy_above_this_one_eV_a_cell": 1.16, "added_atoms": "9 H bonded to 1 O; 5 F bonded to 2 Hf; 4 F bonded to 1 Hf. Broken bonds of the surface's own: 4. New ones: 3."}]}, "structure": {"about": "Relaxed in r²SCAN+rVV10, in Cartesian Å, and without its 51 deepest atoms.", "cell": [[11.045, 0.0, 0.0], [-0.301, 10.819, 0.0], [0.0, 0.0, 31.0]], "added": ["F 7.82 4.36 14.44", "H 5.03 0.52 14.43", "H 2.98 2.81 13.74", "H 3.52 10.71 13.64", "F 6.18 2.40 13.63", "F 2.21 7.05 13.37", "H -0.05 3.14 13.18", "H 0.39 1.65 13.02", "H 0.91 8.84 12.84", "F 8.61 1.66 12.84", "F 9.81 4.10 12.77", "F 2.96 9.78 12.56", "F 7.23 6.57 12.47", "F 5.94 4.49 12.34", "H 5.62 9.92 12.28", "H 8.77 6.79 12.19", "H 3.82 5.03 12.09", "F 5.28 8.01 11.41"], "others": ["O 4.22 0.74 13.96", "O 0.73 2.55 13.07", "O 3.33 2.99 12.86", "Hf 7.77 3.52 12.74", "O 6.04 10.78 12.45", "Hf 4.92 1.76 12.05", "O 0.83 8.67 11.89", "O 9.64 6.84 11.74", "O 1.14 4.98 11.67", "Hf 1.96 6.84 11.47", "O 3.82 5.75 11.43", "O 9.74 10.59 11.42", "Hf 8.00 0.20 11.21", "Hf 1.96 3.10 11.18", "O 6.67 2.26 11.17", "Hf 5.89 6.19 11.07", "O 1.66 1.09 11.05", "O 8.32 4.46 10.93", "O 8.04 8.97 10.77", "Hf 10.33 5.08 10.74", "Hf 2.33 10.10 10.66", "Hf 10.04 8.60 10.65", "O 4.40 0.37 10.63", "O 3.94 2.94 10.62", "O -0.01 3.08 10.26", "O 2.89 8.10 10.20", "O 8.85 1.69 10.07", "O 0.36 6.90 10.01", "Hf 10.80 1.04 9.96", "O 0.46 9.85 9.70", "O 5.84 4.52 9.62", "O 6.61 10.53 9.57", "Hf 7.53 3.17 9.48", "O 6.74 6.90 9.42", "O 2.09 4.04 9.19", "Hf 4.03 3.93 8.81", "Hf 7.34 8.75 8.80", "O 9.38 8.09 8.73", "O 10.32 5.03 8.71", "Hf 5.15 0.30 8.67", "O 2.85 10.19 8.57", "O 4.19 6.15 8.43"]}, "run_times": ["r²SCAN+rVV10 relaxation of the starting surface in our DFT code, with other functionals' single points (93 atoms): 1,091 s on 16 vCPUs (AMD EPYC).", "r²SCAN+rVV10 relaxations of a gas in our DFT code, with other functionals' single points, 3 runs (2 to 5 atoms): 202 to 1,851 s each on 8 vCPUs (AMD EPYC).", "relaxations with the treatment undone, on the learned potential PET-MAD-S (1.6): 48 s on 16 vCPUs (AMD EPYC 9755).", "HSE06 single points in our DFT code, from r²SCAN+rVV10's states (93 atoms): 49 s on one H200.", "basin hopping on the learned potentials PET-MAD-XS and PET-MAD-S (1.6), 6 runs (111 atoms): 2,414 to 6,079 s each on 16 vCPUs (AMD EPYC, Intel Xeon).", "random changes to structures, with no calculation: 7 s on 4 vCPUs (Intel Xeon).", "relaxations with a learned potential, and not DFT, 7 runs (111 atoms): 2 to 37 s each on one shared H100.", "r²SCAN+rVV10 relaxations of a coverage's candidates in our DFT code, with other functionals' single points, 3 runs (111 atoms): 1,946 to 5,845 s each on 16 vCPUs (AMD EPYC 9755, Intel Xeon).", "r²SCAN+rVV10 relaxations of the surfaces that products leave behind, in our DFT code, with other functionals' single points (106 atoms): 3,731 s on 16 vCPUs (AMD EPYC 9755).", "HSE06 single points in our DFT code, from r²SCAN+rVV10's states (111 atoms): 143 s on one H100."]}